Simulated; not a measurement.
{"material": "amorphous Ge₃₈As₃₁Te₃₁", "nominal_atomic_percent": {"As": 31.0, "Ge": 38.0, "Te": 31.0}, "how_its_cells_were_made": "A learned potential (a NEP) cooled 6 melts of about 100 atoms (starting temperature 1200 K) at 0.7 K/ps, under 0.3 GPa, and another, PET-MAD, annealed them. VASP, in r²SCAN+rVV10 without spin, then relaxed each glass's atoms and volume at 0 K. The melts were cooled under a load, which was chosen to bring six trial glasses near their measured densities. So fast a quench leaves more disorder than a real glass has, and the composition may really crystallise or unmix.", "cell": "Number 2 of 6. One cell's values scatter about the glass's.", "atoms_in_the_cell": {"As": 32, "Ge": 39, "Te": 32}, "structure": {"method": "A learned potential's quench, last relaxed in r²SCAN+rVV10 by our DFT code.", "cubic_cell_side_angstrom": 14.415, "positions_angstrom": {"As": [[3.61, 0.85, 12.72], [2.74, 14.33, 8.18], [2.39, 5.33, 5.42], [12.24, 7.02, 9.3], [12.06, 1.33, 5.75], [2.67, 2.07, 6.94], [9.12, 8.07, 3.7], [2.74, 4.84, 12.51], [5.87, 4.36, 14.05], [7.01, 2.42, 11.2], [12.3, 5.12, 7.8], [3.05, 12.5, 6.52], [5.3, 8.09, 4.48], [6.8, 2.42, 6.52], [12.61, 6.61, 4.93], [0.99, 6.81, 6.86], [3.54, 4.21, 0.43], [1.51, 11.4, 0.3], [11.36, 0.69, 3.51], [6.12, 12.4, 3.68], [12.91, 3.35, 2.58], [9.75, 6.37, 2.06], [4.29, 6.84, 8.91], [5.11, 5.21, 11.84], [10.7, 7.99, 5.62], [3.93, 9.58, 5.89], [5.89, 4.83, 3.48], [4.73, 3.13, 7.58], [2.08, 1.24, 0.2], [4.39, 10.78, 2.93], [4.97, 14.28, 9.18], [6.38, 6.12, 5.57]], "Ge": [[12.15, 14.24, 9.37], [10.08, 5.84, 6.88], [2.81, 8.3, 7.58], [4.93, 2.21, 9.88], [5.73, 2.02, 13.33], [8.2, 10.2, 11.74], [10.61, 9.66, 2.52], [6.1, 0.38, 0.73], [9.95, 6.95, 10.69], [7.58, 10.87, 14.07], [5.22, 7.62, 12.31], [8.58, 0.51, 10.68], [11.26, 3.33, 11.63], [4.75, 13.67, 5.33], [10.86, 3.59, 9.16], [14.19, 6.4, 10.84], [8.27, 4.65, 2.98], [2.79, 12.45, 2.09], [3.12, 7.06, 3.8], [7.44, 1.06, 2.71], [4.42, 5.45, 6.86], [13.72, 7.47, 2.89], [11.4, 5.09, 3.47], [2.87, 8.53, 12.41], [5.95, 2.47, 4.2], [12.89, 13.13, 2.91], [3.41, 6.52, 1.36], [7.41, 7.95, 11.04], [3.8, 0.22, 1.67], [0.57, 1.79, 11.01], [6.33, 0.06, 7.06], [0.73, 13.64, 13.99], [8.51, 13.11, 7.0], [2.88, 2.67, 11.3], [5.04, 11.09, 7.62], [10.9, 11.65, 6.49], [0.97, 8.7, 10.78], [5.33, 10.37, 0.63], [11.84, 11.38, 10.76]], "Te": [[12.32, 10.74, 4.2], [8.47, 12.34, 9.92], [6.52, 8.33, 8.57], [8.58, 5.03, 8.97], [1.27, 8.93, 3.94], [10.09, 5.29, 12.83], [14.05, 10.42, 12.17], [14.02, 2.9, 4.92], [1.4, 5.23, 8.97], [0.61, 13.58, 11.36], [10.62, 9.42, 12.24], [13.68, 2.01, 8.79], [9.85, 1.21, 8.43], [1.57, 7.89, 0.14], [10.51, 0.94, 12.41], [12.96, 13.39, 6.83], [9.13, 14.06, 4.36], [12.65, 13.29, 0.29], [9.37, 11.64, 1.4], [12.32, 8.53, 0.92], [0.95, 13.37, 3.74], [7.21, 11.02, 5.73], [5.72, 7.72, 0.55], [3.49, 1.43, 4.16], [7.1, 13.3, 13.28], [1.99, 10.3, 8.97], [13.67, 3.32, 12.7], [3.57, 11.1, 13.09], [12.25, 10.19, 8.33], [8.96, 2.73, 1.39], [9.72, 3.81, 5.12], [0.13, 5.24, 1.67]]}}, "density": {"method": "The volume that VASP's r²SCAN+rVV10 gave after the learned potential's quench.", "known_error": "It was about 4% under the measured density in 32 chalcogenide glasses and films.", "g_per_cm3": 5.16}, "thermal_conductivity": {"method": "Calculated by the harmonic theory of Allen and Feldman, in r²SCAN+rVV10 without spin, by our plane-wave PAW DFT code. That relaxed the cell's atoms again at its volume, to 0.003 eV/Å, and found its force constants by perturbation theory, at 300 eV and Γ. They were interpolated to 4×4×4 wavevectors. The long-ranged forces of the Born charges are left out in this cell, where the filled and empty levels at that k-point, which may be a defect's, lie within 0.5 eV, and the levels there are smeared by 0.05 eV. A mode's diffusivity sums its couplings to the others by the heat flux, and we gave that sum's delta function a Gaussian's standard deviation of 0.4 meV, which is four spacings of the lower half of the modes. The modes have Bose–Einstein statistics, and the structure is frozen at every temperature. Anharmonicity, the long free paths of sound waves, any electrons' heat and a film's interfaces are left out.", "known_error": "It usually reads low, and it failed its check on changes. For about 35 chalcogenide glasses and films at room temperature, it gave a median of about 0.75 of the measured value, and 0.6 to 1.15 for eight in ten. Most bulk selenides read about 0.7, as did Ge₂Sb₂Te₅, the best-measured film, while one laboratory's films and two Te-rich glasses mostly read high. It followed the changes among bulk Ge–Ga–Se glasses, but among like tellurides it did worse than assuming none. Other temperatures are unchecked, and many such glasses soften or crystallise below 600 K.", "at_300_k_w_per_m_k": 0.161, "along_x_y_and_z_at_300_k_w_per_m_k": [0.148, 0.174, 0.162], "by_temperature_w_per_m_k": {"100 K": 0.147, "150 K": 0.155, "200 K": 0.159, "250 K": 0.16, "300 K": 0.161, "400 K": 0.162, "500 K": 0.163, "600 K": 0.163}}, "run_times": ["r²SCAN+rVV10 relaxation, perturbation theory and Allen–Feldman sums in our DFT code (103 atoms): 973 s on 16 vCPUs (AMD EPYC)."]}